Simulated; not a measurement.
{"series": "The size of Cr on a site of Ti in metals", "what_changes": "the host", "about": "These values are gathered from the members' own records, and the series may have further members that aren't given here. A pair of members is compared in the methods that have both. The methods disagree on it if two put it in opposite orders, each by more than any stated margin, and it's otherwise too close to tell if one is within that margin. Signs are counted likewise. A percentage is null where the mean size is within the margin. Agreement between methods doesn't show that they're right.", "quantities": [{"quantity": "the relaxation volume, in Å³", "methods_and_checks": ["Plane-wave PAW DFT, from supercells' stresses, with each method on its own lattice. On about 4×4×4 k-points the main method (PBEsol, or RPBE in Fe, Co and Ni) missed 63 measured volumes of solutes and vacancies in elemental metals by just over 25% of their mean size on average, with every clear sign right, which narrowly fails a mark that was set beforehand. It was worst in iron and for both vacancies that were checked, whose contractions came out about twice the measured ones. No compound was checked. The series' departures from straight lines depend on the k-mesh, and are unsure."], "members": [{"member": "C54 TiSi2", "PBEsol": -7.2, "r²SCAN": -7.5, "RPBE": -7.5}, {"member": "rock-salt TiC", "PBEsol": -4.1, "r²SCAN": -2.8, "RPBE": -3.7}, {"member": "rock-salt TiN", "PBEsol": -1.9, "r²SCAN": -1.0, "RPBE": -1.4}], "agreement": {"margin": 0.7, "all methods": {"on_each_member's_sign": {"agree": 3, "disagree": 0}, "on_each_pair's_order": {"agree": 3, "disagree": 0}}, "r²SCAN against PBEsol": {"on_each_member's_sign": {"agree": 3, "disagree": 0}, "on_each_pair's_order": {"agree": 3, "disagree": 0}, "mean_difference": 0.633, "mean_absolute_difference_as_percent_of_the_mean_size": 18.9, "mean_absolute_difference_in_changes_between_members_as_percent_of_their_mean_size": 30.2}, "RPBE against PBEsol": {"on_each_member's_sign": {"agree": 3, "disagree": 0}, "on_each_pair's_order": {"agree": 3, "disagree": 0}, "mean_difference": 0.2, "mean_absolute_difference_as_percent_of_the_mean_size": 9.1, "mean_absolute_difference_in_changes_between_members_as_percent_of_their_mean_size": 15.1}}}]}